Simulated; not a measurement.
{"formula": "FeTaSe4", "space_group": "Pmn2_1", "property": "magnetic moments under pressure", "method": {"name": "r²SCAN+rVV10, from cells of slightly less and more volume with the shape and atoms relaxed, at 0 K", "program": "dft", "known_error": "In our tests of r²SCAN on three strongly magnetic metals, the net moment's fall with pressure was within 12% of the measured one in two of them, but three times too small in YFe₂, and in 29 crystals whose d ln m/d ln V was 1 or more, another meta-GGA found no magnetic order in half, and typically differed by a factor of two in the rest."}, "notes": ["Its molecules, chains or layers are only weakly bound to one another, so the modulus, and any slope per GPa, is rough.", "The values leave out spin–orbit coupling.", "The remaining notes are on the crystal's structure and ground state.", "r²SCAN+rVV10 can give a metal moments that are too large, or that the real one lacks, and can choose the wrong order."], "caution": "The crystal's structure or ground state is in some doubt; see the notes after the results.", "structure": {"cell": {"a": 3.439, "b": 11.755, "c": 12.421}, "sites": [["Fe", "2a", 0, 0.0369, 0], ["Fe", "2a", 0, 0.2409, 0.49], ["Ta", "2a", 0, 0.5548, 0.9956], ["Ta", "2a", 0, 0.7584, 0.4948], ["Se", "2a", 0, 0.0596, 0.3974], ["Se", "2a", 0, 0.1788, 0.8568], ["Se", "2a", 0, 0.3557, 0.1103], ["Se", "2a", 0, 0.3828, 0.6335], ["Se", "2a", 0, 0.5591, 0.3814], ["Se", "2a", 0, 0.7061, 0.8591], ["Se", "2a", 0, 0.8558, 0.0925], ["Se", "2a", 0, 0.9102, 0.6312]], "relaxed_in": "r²SCAN+rVV10", "starting_structure": "a guess, made by putting other elements into another crystal's structure, and relaxing or resizing it with learned potentials"}, "values": {"log_moment_slope_with_log_volume": 0.54, "hydrostatic_bulk_modulus_GPa": 32.8}, "ground_state": {"method": "r²SCAN+rVV10", "program": "dft", "energy_above_hull_meV_per_atom": 20, "magnetic_order": "antiferromagnetic", "kind_of_order_is_decided_in_this_method": false}, "notes_on_the_results": {"notes": ["With 2% less and more volume (steps of 0.02 in ln V), and the shape and atoms relaxed, in the same magnetic order, the pressure changes by +0.73 and −0.58 GPa, which is a bulk modulus of 32.8 GPa. Each 1% of volume changes a by 0.13%, b by 0.13% and c by 0.73%.", "The integral of the spin density's size, which is 0.34 μB per atom, changes by −1.15% when squeezed and by +0.99% when stretched, so d ln m/d ln V is 0.54.", "The remaining notes are on the crystal's structure and ground state.", "The crystal's relaxation began in space group Pm with 24 atoms in the primitive cell, and ended within 0.03 Å of the higher symmetry of space group Pmn2_1.", "The magnetic order is undecided, since the lowest states are too close to rank with confidence.", "The ground state's bands, in r²SCAN+rVV10, touch or overlap only slightly, and that functional can close a real gap."]}, "run_times": {"this_property": ["r²SCAN+rVV10 relaxation in a fixed cell, 8 runs (48 atoms, 108 k-points, spin-polarised): from 4.6 min (3 steps) to 11 min (6 steps) on 16 vCPUs, summing to 66 min."]}}